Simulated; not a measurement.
{"formula": "C10H14CdN4O4", "space_group": "P-1", "property": "surface energy and band edges", "of": {"face": "(0 1 1)", "termination": "H, with H (out of NH2) at 0.80 Å, C at 0.98 Å, C (out of CN) at 1.37 Å, C at 2.14 Å, H at 2.31 Å, N (out of CN) at 2.67 Å, NH (out of NH2) at 3.18 Å, H at 3.35 Å and C at 4.24 Å beneath it as cut"}, "method": {"name": "r²SCAN+rVV10 on a slab, with HSE06 for the band edges that are marked so", "program": "dft", "known_error": "In our tests on ten faces, ionisation energies were on average 0.4 eV off in HSE06 and 0.8 in r²SCAN, and up to 1.1 and 1.7 too low (MgO), and seven faces' affinities 0.3 and 0.4 eV off on average, and up to 0.9 and 1.2; the surface energy is untested."}, "notes": ["Layers, chains or molecules can stay where they began, with forces under the limit, so the outer atoms' moves are unsure.", "The cut isn't flat, but goes round some atoms.", "The cut breaks no bond between nearest neighbours.", "The slab is bare and stoichiometric. A learned potential (PET-OMat) chose its cut, and r²SCAN+rVV10 relaxed it from the crystal's own positions, with its middle held. A reconstruction may have been missed.", "The remaining notes are on the crystal's structure and ground state.", "The gap in r²SCAN+rVV10 is typically 20 to 30% too narrow, by our tests."], "structure": {"cell": {"a": 5.13, "b": 7.584, "c": 8.948, "alpha": 67.68, "beta": 89.49, "gamma": 73.84}, "sites": [["Cd", "1a", 0, 0, 0], ["C", "2i", -0.0058, 0.6474, 0.6953], ["C", "2i", 0.0896, 0.7784, 0.7394], ["C", "2i", 0.2041, 0.3964, 0.2026], ["C", "2i", 0.4417, 0.7821, 0.3828], ["C", "2i", 0.4262, 0.1933, 0.7724], ["O", "2i", 0.1981, 0.1615, 0.7783], ["O", "2i", 0.4507, 0.7899, 0.1129], ["N", "2i", 0.041, 0.1883, 0.1397], ["N", "2i", 0.2195, 0.2948, 0.1069], ["H", "2i", 0.058, 0.5924, 0.6022], ["H", "2i", 0.2404, 0.8531, 0.6898], ["H", "2i", 0.2346, 0.7749, 0.3703], ["H", "2i", 0.328, 0.4944, 0.19], ["H", "2i", 0.3488, 0.2807, 0.0192], ["H", "2i", 0.4406, 0.9055, 0.4175], ["H", "2i", 0.4333, 0.354, 0.5199]], "relaxed_in": "r²SCAN+rVV10", "starting_structure": "a measured one from the Crystallography Open Database", "slab": {"atoms": 99, "thickness_A": 19.9, "surface_cell": {"a": 5.13, "b": 9.28, "gamma": 77.3}}}, "values": {"surface_energy_J_per_m2": 0.16, "ionisation_energy_eV": 5.42, "electron_affinity_eV": 0.57, "ionisation_energy_hse06_eV": 6.09, "electron_affinity_hse06_eV": 0.1, "tensile_surface_stress_averaged_over_directions_N_per_m": 0.1, "outer_atoms_move_out_from_slab_middle_A": {"H": 0.05}}, "ground_state": {"method": "r²SCAN+rVV10", "program": "dft", "energy_above_hull_meV_per_atom": 172, "magnetic_order": "none"}, "notes_on_the_results": {"notes": ["The remaining notes are on the crystal's structure and ground state.", "Its volume ends 8% smaller than in the measured structure from which it began. The calculation leaves out thermal and zero-point expansion."]}, "run_times": {"this_property": ["The learned potential PET-OMat, first guess at the structure, which DFT may not use (33 atoms): 23 s on 4 vCPUs (AMD EPYC).", "The learned potential PET-OMat, screening and relaxations of candidate slabs, 4 runs: from 7.7 min (at most 128 atoms, 1 face) to 17 min (at most 128 atoms, 12 faces) on 16 vCPUs (AMD EPYC), summing to 45 min.", "r²SCAN+rVV10 relaxation in a fixed cell, 6 runs (cell with vacuum): from 36 s (66 atoms, 8 k-points, 8 steps) to 72 s (99 atoms, 4 k-points, 17 steps) on 16 vCPUs (AMD EPYC), summing to 5.0 min.", "r²SCAN+rVV10 single point, 12 runs: from 7 s (33 atoms, 36 k-points) to 50 s (165 atoms, 8 k-points, cell with vacuum) on 16 vCPUs (AMD EPYC), summing to 3.4 min.", "r²SCAN+rVV10 single point with band energies, 4 runs: from 5 s (33 atoms, 24 k-points, bands at 1 k-point) to 72 s (165 atoms, 8 k-points, bands at 22 k-points, cell with vacuum) on 16 vCPUs (AMD EPYC), summing to 2.6 min.", "HSE06 single point with band energies (33 atoms, 24 k-points, bands at 4 k-points): 19 s on 16 vCPUs (AMD EPYC).", "HSE06 single point, 3 runs (cell with vacuum): from 39 s to 62 s (both of those: 66 atoms, 6 k-points) on 16 vCPUs, summing to 2.6 min.", "Together these used 16 vCPU-hours.", "These runs were for 3 cuts of its faces together."]}}